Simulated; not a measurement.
{"formula": "BaTm2ZnO5", "space_group": "Pnma", "property": "relaxed structure and ground state", "method": {"name": "B3LYP", "program": "our DFT code", "in_general": "The crystal is relaxed with density functional theory in our DFT code, a plane-wave PAW code, using B3LYP, a hybrid functional that was fitted to molecules, with a fifth of exact exchange, with spin. DFT starts from a learned potential's guess (PET-MAD or PET-OMat) where that lies near the starting structure, and from the starting structure too where the guess goes far. A few collinear magnetic orders are tried wherever a moment survives, and the relaxation keeps the starting symmetry unless such an order lowers it. All this is at 0 K, for perfectly ordered crystals, without zero-point energy, spin–orbit coupling, a Hubbard U or long-range dispersion forces. Here r²SCAN relaxes each crystal first and searches its magnetic orders. B3LYP then relaxes it again on a coarser k-mesh, and its energy is corrected to the usual mesh by the change that r²SCAN shows between the two. In HSE06, where we tested it, that leaves an error of about 2 meV per atom in an insulator, and up to 20 in a metal. Where both functionals give a crystal no moments and a gap of over 0.15 eV, and r²SCAN shows that the coarser mesh displaces its structure, that is corrected in the same way.", "caveats": ["Holding 4f in the core can leave false steps in formation energy against La and Lu, which keep it in the valence. We haven't measured them in B3LYP. A frozen 4f shell overstates the lanthanides' contraction. In our r²SCAN tests against measured cells, insulators' volumes were typically 2% too large with Pr or Nd and 1 to 2% too small with Dy to Tm, against 0.5% too large with Y, La or Lu.", "Our PAW files hold the 4f electrons of Tm in the core, as those of a trivalent ion, so its 4f moments and levels are left out unless a method treats that shell by name."]}, "notes": ["Tm is calculated as trivalent, with its 4f electrons held in the core, so their moment and levels are left out. Its PAW file is pslibrary's, regenerated by Quantum ESPRESSO 7.5's atomic code with an added f projector that was set by agreement with VASP.", "Holding 4f in the core can leave false steps in formation energy against La and Lu, which keep it in the valence. We haven't measured them in B3LYP. A frozen 4f shell overstates the lanthanides' contraction. In our r²SCAN tests against measured cells, insulators' volumes were typically 2% too large with Pr or Nd and 1 to 2% too small with Dy to Tm, against 0.5% too large with Y, La or Lu."], "values": {"volume_Å3_per_atom": 13.76, "density_g_per_cm3": 8.32, "formation_energy_eV_per_atom": -3.173, "band_gap_eV": 5.11, "least_direct_gap_eV": 5.11, "magnetic_order_without_4f_moments": "none"}, "structure": {"cell": {"a": 12.294, "b": 5.694, "c": 7.074}, "sites": [["Ba", "4c", 0.1025, 0.25, 0.0784], ["Tm", "4c", 0.2083, 0.25, 0.6188], ["Tm", "4c", 0.426, 0.25, 0.899], ["Zn", "4c", 0.3508, 0.25, 0.3087], ["O", "4c", 0.3989, 0.25, 0.5772], ["O", "8d", 0.0671, 0.5003, 0.6602], ["O", "8d", 0.2248, 0.5003, 0.3592]], "relaxed_in": "B3LYP", "starting_structure": "a measured one from the Crystallography Open Database", "before_relaxation": {"space_group": "Pnma", "cell": {"a": 12.254, "b": 5.678, "c": 7.019}, "sites": [["Ba", "4c", 0.1001, 0.25, 0.0765], ["Tm", "4c", 0.2065, 0.25, 0.6208], ["Tm", "4c", 0.4278, 0.25, 0.8963], ["Zn", "4c", 0.3445, 0.25, 0.3092], ["O", "4c", 0.4029, 0.25, 0.61], ["O", "8d", 0.0769, 0.526, 0.672], ["O", "8d", 0.231, 0.501, 0.367]]}}, "measured": ["Measured at an unlisted temperature: a = 12.254 Å, b = 5.678 Å and c = 7.019 Å (Kaduk et al., Journal of Research of the National Institute of Standards and Technology, 1999; COD 1521353). The relaxed volume is 1.4% larger. In the measured cell, the relaxed fractional coordinates put every atom within 0.24 Å of its measured place. One Tm atom's nearest neighbours in the measured crystal include O at 2.03 Å, and in the relaxed one those two lie 2.30 Å apart."], "notes_on_the_results": {"notes": ["Relaxed BaTm₂ZnO₅: space group Pnma, 36 atoms in the primitive cell, 13.76 Å³ per atom, 8.32 g/cm³", "Neighbours: Ba has 11 O at 2.73 to 3.31 Å and 1 Zn at 3.20 Å. Tm1 and Tm2 have 7 O at 2.27 to 2.36 Å and 1 Zn at 2.81 to 3.04 Å. Zn has 5 O (1 at 1.99, 2 at 2.04 and 2 at 2.13 Å) and 2 Tm at 2.81 and 3.04 Å [ZnO₅ square pyramid]. O1 has 1 Zn at 1.99 Å, 2 Tm at 2.30 and 2.36 Å and 3 Ba (1 at 2.73 and 2 at 2.85 Å). O2 and O3 have 1 Zn at 2.04 to 2.13 Å, 3 Tm at 2.27 to 2.36 Å and 2 Ba at 2.87 to 3.31 Å. The shortest Tm–Tm distance is 3.33 Å, Ba–Tm 3.50 Å and Ba–Ba 3.96 Å.", "DFT ends in this structure both from the starting structure and from a learned potential's guess.", "Formation energy: −3.173 eV per atom, from bcc Ba (space group Im-3m), hcp Tm (space group P6_3/mmc, with weak ferrimagnetic 5d moments in B3LYP), hcp Zn (space group P6_3/mmc) and O₂ molecules.", "Magnetism: no moments. Tm's 4f moment is left out, since its 4f electrons are held in the core.", "r²SCAN had relaxed the crystal to 13.28 Å³ per atom.", "Band gap (B3LYP): 5.11 eV, direct, at Γ. On this structure r²SCAN's gap is 3.66 eV, and direct."]}, "run_times": {"this_calculation": ["The learned potential PET-OMat, first guess at the structure, which DFT may not use (36 atoms): 8 s on 4 vCPUs (Intel Xeon).", "Our DFT code, r²SCAN single point, 4 runs (36 atoms): from 26 s (80 k-points) to 30 s (24 k-points, spin-polarised) on 16 vCPUs (Intel Xeon), summing to 1.9 min.", "Our DFT code, r²SCAN single point (36 atoms, 8 k-points): 12 s on 4 vCPUs (Intel Xeon).", "Our DFT code, r²SCAN relaxation, 2 runs (36 atoms): 17 s (24 k-points, 5 steps) and 20 s (18 k-points, 6 steps) on 16 vCPUs (Intel Xeon).", "Our DFT code, B3LYP relaxation (36 atoms, 8 k-points, 7 steps): 8.9 min on 16 vCPUs (AMD EPYC).", "Our DFT code, r²SCAN single point with band energies, 3 runs (36 atoms, 24 k-points): from 16 s (bands at 15 k-points) to 28 s (bands at 58 k-points) on 16 vCPUs (Intel Xeon), summing to 69 s.", "Our DFT code, B3LYP single point with band energies (36 atoms, 18 k-points, bands at 3 k-points): 8.6 min on 16 vCPUs (Intel Xeon).", "Together these used 5.7 vCPU-hours."]}}